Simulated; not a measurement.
{"formula": "HgIn2Te4", "space_group": "I-42m", "property": "the electronic and static permittivities, Born charges and optical vibrations at Γ", "method": {"name": "the dielectric response, starting from the crystal as relaxed in revPBE+D3", "program": "our DFT code", "run_in": "revPBE+D3", "as_run": ["Our DFT code calculated the response to a field and the vibrations at Γ by perturbation theory in revPBE+D3, for the relaxed crystal."], "by_quantity": ["birefringence: revPBE+D3, of the electrons alone, at long wavelengths; in size", "refractive index: revPBE+D3, of the electrons alone, at long wavelengths"], "in_general": "Perturbation theory gives the electronic permittivity and, except in most magnets, the Born charges. Where it can't take the ground state's functional, another stands in. Harmonic vibrations give the ions' part. Against measurements, r²SCAN's electronic permittivity was typically 5% off (HSE06's 2%), at worst 31% high or 66% low, and the top frequency 3%. Across 120 crystals, r²SCAN's static permittivity was typically 4% off below 20, and 21% above. Our DFT code gives the electrons' response and force constants. A repeat uses VASP. Our own scripts take slopes where runs give only forces or Berry phases, impose symmetry and sum rules, find the modes, and apply Gonze and Lee's formulas.", "caveats": ["In our tests r²SCAN's ε∞ was 7% above measurement in GaAs, but 29% in Cu₂O, whose band edge has d states.", "Two orderings of Hg and In have been reported. This is the one in I-42m, and the one in I-4 is calculated apart."]}, "notes": ["Our DFT code calculated the response to a field and the vibrations at Γ by perturbation theory in revPBE+D3, for the relaxed crystal."], "caution": "Some of these results are doubtful; see the notes after them.", "values": {"electronic_permittivity": 12.44, "static_permittivity": 16.8, "refractive_index": 3.526, "birefringence": 0.102, "lowest_optical_vibration_at_Γ_in_cm⁻¹": 35, "highest_vibration_at_Γ_without_the_longitudinal_shift_in_cm⁻¹": 178, "highest_vibration_at_Γ_with_the_longitudinal_shift_in_cm⁻¹": 190}, "structure": {"cell": {"a": 6.169, "c": 12.441}, "sites": [["Hg", "2a", 0, 0, 0], ["In", "4d", 0, 0.5, 0.25], ["Te", "8i", 0.2872, 0.2872, 0.1094]], "relaxed_in": "revPBE+D3", "starting_structure": "a guess, made by ordering Hg and In as in a defect stannite, in the cell of an entry of the Crystallography Open Database"}, "notes_on_the_results": {"notes": ["Electronic permittivity ε∞, with the ions held: 12.67 in the plane of a and b and 11.96 along c, with a mean of 12.44. Well below the gap and above the vibrations, the mean gives a refractive index of 3.526, and the birefringence is 0.102, with the lower index for a field along c. In revPBE+D3, whose gaps are usually too narrow, the least direct gap is only 0.51 eV, so the index and the figures that follow from it may be too large. In our tests r²SCAN's ε∞ was 7% above measurement in GaAs, but 29% in Cu₂O, whose band edge has d states.", "Born charges in e, as means over directions: Hg +2.69, In +2.88, Te −2.11 (principal values −2.76, −2.43 and −1.15).", "Static permittivity, with the ions free and the cell held: 16.4 in the plane of a and b and 17.7 along c, with a mean of 16.8. Of the 4.41 that the ions add to the mean, 1.19 comes from the vibration at 120 cm⁻¹ (kinetic energy 56% Te and 39% Hg), 1.12 from that at 45 cm⁻¹ (65% Hg and 31% Te) and 0.96 from that at 156 cm⁻¹ (52% Te and 48% In). The polar vibrations' mean frequency, weighted by what each adds and taken over inverse squares, is 78 cm⁻¹.", "Optical vibrations at Γ, without the longitudinal shift, in cm⁻¹: 35* (×2), 45*, 54, 61* (×2), 103, 118*, 120* (×2), 127, 127, 156* (×2), 159* (×2), 176, 178*. Those marked * are infrared-active. The lowest one's kinetic energy is 38% Te, 37% Hg and 25% In, and the highest one's 72% In and 27% Te. With the field that a long polar wave brings, the highest frequency in any direction is 190 cm⁻¹."], "on_the_method": {"caveats": ["In revPBE+D3, whose gaps are usually too narrow, the least direct gap is only 0.51 eV, so the index and the figures that follow from it may be too large."]}}, "run_times": {"this_calculation": ["Our DFT code, revPBE+D3 DFPT Γ-point phonons, permittivity and Born charges with their ground state (7 atoms, 144 k-points, 10×10×10 non-uniform k-mesh for the field's response in a reduced basis): 6.0 min on 16 vCPUs (Intel Xeon)."]}}